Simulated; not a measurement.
{"formula": "CsRb2PuI8", "space_group": "P2/m", "property": "electric field gradients and quadrupole couplings", "method": {"name": "r²SCAN+U (U = 1 eV on Pu)", "program": "dft", "known_error": "In our tests on 74 crystals, none a known magnet or with a U, 83 quadrupole couplings lay typically 10% from the measured ones, but small ones can be far off, and in four salts with nearly degenerate d orbitals Fe's Mössbauer splittings were mostly 1.6 to 3 times too large."}, "notes": ["The gradients are for atoms at rest. Vzz is the tensor's principal value of largest size. A coupling is the size of eQVzz/h, for the isotope's tabulated quadrupole moment Q (Stone, IAEA, INDC(NDS)-0833, 2021). A site's number counts its element's sites in the structure's order.", "Spin–orbit coupling is left out, which can move the gradients at and beside Pu and I. In our tests it moved some heavy elements' by next to nothing, and Bi's in Bi₂Se₃ by over half.", "The remaining notes are on the crystal's structure and ground state.", "r²SCAN+U can choose the wrong magnetic order, or give one to a crystal that really has none."], "caution": "Some of these results are doubtful; see the notes after them.", "structure": {"cell": {"a": 6.547, "b": 8.301, "c": 10.671, "beta": 107.99}, "sites": [["Cs", "1a", 0, 0, 0], ["Rb", "2n", 0.3336, 0.5, 0.6758], ["Pu", "1c", 0, 0, 0.5], ["I", "2m", 0.3679, 0, 0.7583], ["I", "2n", 0.2471, 0.5, 0.0009], ["I", "4o", 0.1824, 0.2568, 0.3639]], "relaxed_in": "r²SCAN+U (U = 1 eV on Pu)", "starting_structure": "a calculated one from the Alexandria database"}, "values": {"sites": {"Cs": {"Vzz_1e21_V_per_m2": -3.28, "asymmetry": 0.31, "isotope": "133Cs", "quadrupole_coupling_size_MHz": 0.272, "highest_NQR_line_MHz": 0.058}, "Rb": {"Vzz_1e21_V_per_m2": -1.15, "asymmetry": 0.97, "isotope": "87Rb", "quadrupole_coupling_size_MHz": 3.71, "highest_NQR_line_MHz": 2.12}, "Pu": {"Vzz_1e21_V_per_m2": null}, "I1": {"Vzz_1e21_V_per_m2": 20.6, "asymmetry": 0.09, "Vzz_axis": "towards a neighbouring Pu", "isotope": "127I", "quadrupole_coupling_size_MHz": 343, "highest_NQR_line_MHz": 103}, "I2": {"Vzz_1e21_V_per_m2": 93.5, "asymmetry": 0.01, "Vzz_axis": "along a (towards a neighbouring I)", "isotope": "127I", "quadrupole_coupling_size_MHz": 1556, "highest_NQR_line_MHz": 467}, "I3": {"Vzz_1e21_V_per_m2": 19.8, "asymmetry": 0.26, "isotope": "127I", "quadrupole_coupling_size_MHz": 329, "highest_NQR_line_MHz": 97.4}}}, "ground_state": {"method": "r²SCAN+U", "program": "dft", "energy_above_hull_meV_per_atom": 46, "magnetic_order": "ferrimagnetic", "kind_of_order_is_decided_in_this_method": false}, "notes_on_the_results": {"notes": ["In 10²¹ V/m², Vzz comes out as −29.3 (asymmetry 0.26) at Pu. That isn't given as a value, since the f shell may be partly filled, and this calculation can't be relied on for which of its orbitals are filled.", "By Löwdin's projections, I1's p orbital along the axis of Vzz holds 1.65 electrons, and the two across it 1.82 each on average; I2's p orbital along the axis of Vzz holds 1.36 electrons, and the two across it 1.94 each on average; I3's p orbital along the axis of Vzz holds 1.67 electrons, and the two across it 1.83 each on average. These counts move charge from anions to cations, so they compare only between sites with like neighbours, and to about 0.03 electron. In our tests such counts followed large changes of a gradient, but not always those of about 10%.", "At Cs and Rb, a coarser mesh of k-points may change the gradient by up to a quarter, or by 0.04 × 10²¹ V/m² where it is small.", "The gradients are those of the magnetic state, whose order, uneven filling of the orbitals or slight distortion can give a site a gradient or an asymmetry that the structure's symmetry forbids. Where it makes a site's atoms differ, the largest is given. Vzz runs from +17.6 to +20.6 at I1, from +15.4 to +19.8 at I3, from −3.28 to +2.03 at Cs and from −29.3 to +8.8 at Pu. An NQR line leaves out the hyperfine field of that order, which would split it.", "Where the asymmetry is near 1, Vzz's sign and axis say little.", "The remaining notes are on the crystal's structure and ground state.", "The ground state's moments on plutonium are the spins alone, without the orbital moments that spin–orbit coupling brings. The real moments on plutonium, and their order, may be quite different, or they may vanish.", "The magnetic order is undecided, since the lowest states are too close to rank with confidence.", "The pattern of the opposed spins is in doubt, since the order that was lowest in rougher runs seems to lack a change of structure by which the ground state gained.", "An order of the f orbitals shifts atoms by up to 0.04 Å, which is averaged out in the structure that is given.", "The electrons with a U may settle in several states, and this is the lowest that a search found in this cell.", "The crystal comes out as a metal with its U, which suits insulators: a U favours moments, and an order of charges or orbitals that would open a gap can be missed."]}, "run_times": {"this_property": ["r²SCAN+U single point with electric field gradients, 2 runs (24 atoms, spin-polarised): 7.5 min (84 k-points) and 23 min (160 k-points) on 16 vCPUs (Intel Xeon).", "r²SCAN+U single point (24 atoms, 90 k-points, spin-polarised): 13 min on 16 vCPUs (Intel Xeon).", "Together these used 12 vCPU-hours."]}}